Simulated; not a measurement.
{"formula": "C19H14Cl2N2O", "space_group": "P-1", "property": "refractive index and optical absorption", "method": {"name": "r²SCAN+rVV10 by independent particles, moved to HSE06's gap, without excitons, local fields, phonons or spin–orbit coupling", "program": "dft", "known_error": "In our tests on three crystals of molecules or rare-gas atoms the refractive index was 6 to 9% too high, partly because their relaxed cells are denser than the measured ones."}, "notes": ["Local fields, which are strong in a molecule or a molecular ion, would lower the index most along its bonds, and can halve the birefringence, though they hardly changed a carbonate's.", "The onsets rest on HSE06's gap, which is too narrow in such crystals, and leave out excitons, which lower a real edge and so take back much of that error, or reverse it. In our two tests, that gap lay 0.3 and 0.4 eV above the measured edge of absorption.", "Coordinates of k are in the reciprocal axes of the conventional cell."], "caution": "The crystal's structure or ground state is in some doubt; see the notes after the results.", "structure": {"cell": {"a": 8.81, "b": 9.039, "c": 11.282, "alpha": 64.97, "beta": 72.8, "gamma": 74.31}, "sites": [["C", "2i", 0.011, 0.2888, 0.1787], ["C", "2i", 0.001, 0.7326, 0.1446], ["C", "2i", 0.0596, 0.2654, 0.9635], ["C", "2i", 0.0504, 0.6984, 0.9273], ["C", "2i", 0.1125, 0.219, 0.746], ["C", "2i", 0.1202, 0.3299, 0.6137], ["C", "2i", 0.1743, 0.2473, 0.1773], ["C", "2i", 0.2011, 0.0592, 0.7727], ["C", "2i", 0.1971, 0.8224, 0.2768], ["C", "2i", 0.2119, 0.2801, 0.5098], ["C", "2i", 0.2255, 0.2246, 0.9627], ["C", "2i", 0.2406, 0.6994, 0.2225], ["C", "2i", 0.2802, 0.2156, 0.0686], ["C", "2i", 0.2924, 0.0092, 0.6683], ["C", "2i", 0.2909, 0.8317, 0.3515], ["C", "2i", 0.297, 0.1193, 0.5367], ["C", "2i", 0.3868, 0.5869, 0.2407], ["C", "2i", 0.4318, 0.7172, 0.3733], ["C", "2i", 0.479, 0.5973, 0.3181], ["H", "2i", 0.0528, 0.4544, 0.5931], ["H", "2i", 0.0903, 0.9143, 0.2572], ["H", "2i", 0.1949, 0.9726, 0.8754], ["H", "2i", 0.2183, 0.2382, 0.2605], ["H", "2i", 0.2185, 0.3668, 0.4074], ["H", "2i", 0.2182, 0.66, 1.0129], ["H", "2i", 0.2541, 0.9279, 0.3924], ["H", "2i", 0.3109, 0.1996, 0.8793], ["H", "2i", 0.3585, 0.8839, 0.6906], ["H", "2i", 0.3688, 0.0809, 0.455], ["H", "2i", 0.3816, 0.4733, 0.1195], ["H", "2i", 0.4104, 0.4904, 0.6667], ["H", "2i", 0.5064, 0.7223, 0.4321], ["H", "2i", 0.4454, 0.5817, 0.825], ["O", "2i", 0.2079, 0.6556, 0.9237], ["N", "2i", 0.1562, 0.6892, 0.1395], ["N", "2i", 0.4348, 0.4619, 0.1914], ["Cl", "2i", 0.1208, 0.6788, 0.6837], ["Cl", "2i", 0.4838, 0.157, 0.0715]], "relaxed_in": "r²SCAN+rVV10", "starting_structure": "a measured one from the Crystallography Open Database"}, "values": {"refractive_index_at_long_wavelengths": 1.93, "electronic_permittivity": 3.73, "refractive_index_at_589_nm": 2.1, "refractive_index_at_589_nm_by_polarisation": {"at 41° from b": 1.69, "at 47° from c": 2.09, "at 31° from a": 2.43}, "birefringence_at_long_wavelengths": 0.475, "birefringence_at_589_nm": 0.745, "abbe_number": null, "onset_of_direct_absorption_at_1_per_μm_eV": 2.6, "onset_above_band_gap_eV": 0.03, "onset_of_direct_absorption_at_10_per_μm_eV": 2.67, "direct_absorption_at_589_nm_per_μm": 0, "efficiency_of_an_ideal_solar_cell_0.5_μm_thick_by_direct_absorption_percent": 9.1}, "ground_state": {"method": "r²SCAN+rVV10", "program": "dft", "energy_above_hull_meV_per_atom": 275, "magnetic_order": "none"}, "notes_on_the_results": {"notes": ["Every transition is moved up by 0.68 eV, which makes the least direct gap 2.60 eV, as in HSE06. The band gap in HSE06 is 2.57 eV, and without phonons nothing is absorbed between the two.", "The transition across r²SCAN+rVV10's least direct gap, at the zone-boundary point k = (0, 0.5, 0), is forbidden or nearly so: its Kane energy 2|p|²/m is under 0.01 eV. The first transition at that point whose mean Kane energy is 1 eV or more lies 2.28 eV higher. But absorption is strong just above that gap, so the transition across the least direct gap doesn't describe the edge.", "Some polarisation reaches 1 per μm at 2.60 eV, and each has done so by 2.88 eV. But they don't all reach it at once until 4.21 eV.", "Up to 10 eV, the mean ε₂, smoothed by 0.1 eV, has peaks of 3.6 at 2.8 eV, 1.8 at 3.5 eV, 2.1 at 4.6 eV and 5.0 at 5.8 eV.", "The mean index rises by 0.3762 from 656 to 486 nm, for an Abbe number of 2.9, which doesn't count, since the crystal absorbs at or near those wavelengths.", "Sunlight (AM1.5G) offers 5.4 mA/cm² above the band gap of 2.57 eV, of which a film 500 nm thick on a mirror, with no reflection at its front, absorbs 4.4. With only the radiative loss of a perfect absorber with that gap, a film's efficiency would be 9.1%.", "The remaining notes are on the crystal's structure and ground state.", "Its volume ends 7% smaller than in the measured structure from which it began. The calculation leaves out thermal and zero-point expansion.", "In our tests on crystals of molecules, so narrow a gap in r²SCAN+rVV10 was typically 25 to 40% narrower than HSE06's, which may itself be too narrow."]}, "run_times": {"this_property": ["HSE06 single point with band energies (76 atoms, 12 k-points, bands at 6 k-points): 29 s on 32 vCPUs (AMD EPYC).", "r²SCAN+rVV10 single point with independent-particle optics (76 atoms, 24 k-points, 305 bands, k·p interpolation between the k-points): 45 s on 16 vCPUs (AMD EPYC).", "r²SCAN+rVV10 single point with independent-particle optics (76 atoms, 24 k-points, 1 k-point for the optics, 99 empty bands): 27 s on 16 vCPUs (AMD EPYC).", "Together these used 35 vCPU-minutes."]}}